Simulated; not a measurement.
{"formula": "K3PbIn3I8", "space_group": "R-3m", "property": "electric field gradients and quadrupole couplings", "method": {"name": "r²SCAN+rVV10", "program": "dft", "known_error": "In our tests on 74 crystals, 83 quadrupole couplings of various elements lay typically 10% from the measured ones, and within 25% four times in five, though small ones can be far off."}, "notes": ["The gradients are for atoms at rest. Vzz is the tensor's principal value of largest size. A coupling is the size of eQVzz/h, for the isotope's tabulated quadrupole moment Q (Stone, IAEA, INDC(NDS)-0833, 2021). A site's number counts its element's sites in the structure's order.", "Spin–orbit coupling is left out, which can move the gradients at and beside Pb, In and I. In our tests it moved some heavy elements' by next to nothing, and Bi's in Bi₂Se₃ by over half.", "We haven't compared a gradient at Pb with measurement, so the known error doesn't cover it.", "The remaining notes are on the crystal's structure and ground state.", "Without spin–orbit coupling, the gap in r²SCAN+rVV10 of a halide of Tl or Pb is typically about 10% too narrow.", "With spin–orbit coupling a gap in r²SCAN+rVV10 is usually too narrow, so it needn't be nearer the real one than the gap without."], "structure": {"cell": {"a": 9.736, "c": 24.412}, "sites": [["K", "9d", 0.5, 0, 0.5], ["Pb", "3a", 0, 0, 0], ["In", "9e", 0.5, 0, 0], ["I", "6c", 0, 0, 0.25], ["I", "18h", 0.1569, 0.8431, 0.0781]], "relaxed_in": "r²SCAN+rVV10", "starting_structure": "a calculated one from the Alexandria database"}, "values": {"sites": {"K": {"Vzz_1e21_V_per_m2": 0.42, "asymmetry": 0.78, "isotope": "39K", "quadrupole_coupling_size_MHz": 0.619, "highest_NQR_line_MHz": 0.339}, "Pb": {"Vzz_1e21_V_per_m2": -0.077, "asymmetry": 0.0}, "In": {"Vzz_1e21_V_per_m2": 0.87, "asymmetry": 0.75, "isotope": "115In", "quadrupole_coupling_size_MHz": 16.3, "highest_NQR_line_MHz": 2.59}, "I1": {"Vzz_1e21_V_per_m2": 1.8, "asymmetry": 0.0, "Vzz_axis": "along c", "isotope": "127I", "quadrupole_coupling_size_MHz": 30.0, "highest_NQR_line_MHz": 9.01}, "I2": {"Vzz_1e21_V_per_m2": 9.26, "asymmetry": 0.18, "Vzz_axis": "towards a neighbouring Pb", "isotope": "127I", "quadrupole_coupling_size_MHz": 154, "highest_NQR_line_MHz": 45.9}}}, "ground_state": {"method": "r²SCAN+rVV10", "program": "dft", "energy_above_hull_meV_per_atom": 45, "magnetic_order": "none"}, "notes_on_the_results": {"notes": ["By Löwdin's projections, I1's p orbital along the axis of Vzz holds 1.82 electrons, and the two across it 1.83 each on average; I2's p orbital along the axis of Vzz holds 1.76 electrons, and the two across it 1.83 each on average. These counts move charge from anions to cations, so they compare only between sites with like neighbours, and to about 0.03 electron. In our tests an imbalance of under 0.2 electron followed the gradient poorly."]}, "run_times": {"this_property": ["r²SCAN+rVV10 single point with electric field gradients (15 atoms, 4×4×4 k-mesh): 32 s on 4 vCPUs (Intel Xeon).", "r²SCAN+rVV10 single point (15 atoms, 4×4×4 k-mesh): 46 s on 4 vCPUs (Intel Xeon).", "Together these used 5.2 vCPU-minutes."]}}